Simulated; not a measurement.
{"formula": "ErMn4Al8", "space_group": "I4/mmm", "property": "surface energy and work function", "of": {"face": "(1 0 1)", "terminations": ["ErMn2Al2, with Al at 1.23 Å beneath it as cut", "Al, with Al at 0.27 Å and Mn2Al2 at 0.97 Å beneath it as cut"]}, "method": {"name": "r²SCAN on a slab", "program": "our DFT code", "known_error": "In our r²SCAN tests on four faces of Fe and Ni, work functions were 0.25 to 1.0 eV too low, and Fe's mean surface energy matched measurement; other magnets' are untested."}, "notes": ["The slab was started in the crystal's magnetic order, and no other was tried at the face.", "The surface stress is rough: in our test on one face of a metal, it went from 0.8 to 1.9 N/m with the mesh and the thickness.", "The moments are sizes, for each element's outermost atoms, however deep those lie. Each is within a sphere whose radius is about 0.4 of its atom's shortest bond, so a change in that bond at the face changes the value by that alone.", "The cut breaks 22.1 Al–Al (2.76 to 3.22 Å), 17.7 Mn–Al (2.57 to 2.68 Å), 11.0 Er–Al (3.03 to 3.20 Å), 4.4 Er–Mn (3.38 Å) and 4.4 Mn–Mn (2.54 Å) bonds per nm², for the two new faces together.", "The slab's two sides differ, so its energy and stress are their means, and any pair of numbers is in the order of the terminations.", "The slab is bare and stoichiometric. A learned potential (PET-OMat) chose its cut and starting positions, from which r²SCAN relaxed it, with its middle held. A reconstruction may have been missed, and no other thickness was tried.", "The remaining notes are on the crystal's structure and ground state.", "Er is calculated as trivalent, with its 4f electrons held in the core, so their moment and levels are left out. Its PAW file is pslibrary's, regenerated with an added f projector that was set by agreement with VASP.", "A non-collinear magnetic order, of which none was calculated, may be lower.", "r²SCAN can give a metal moments that are too large, or that the real one lacks, and can choose the wrong order."], "caution": "The crystal's structure or ground state is in some doubt; see the notes after the results.", "structure": {"cell": {"a": 8.864, "c": 5.077}, "sites": [["Er", "2a", 0, 0, 0], ["Mn", "8f", 0.25, 0.25, 0.25], ["Al", "8i", 0.3414, 0, 0], ["Al", "8j", 0.2795, 0.5, 0]], "relaxed_in": "r²SCAN", "starting_structure": "a calculated one from the Materials Project", "slab": {"atoms": 78, "thickness_A": 13.2, "surface_cell": {"a": 8.86, "b": 10.22, "gamma": 90.0}}}, "values": {"mean_surface_energy_J_per_m2": 1.67, "work_function_eV": [3.89, 4.41], "mean_tensile_surface_stress_averaged_over_directions_N_per_m": 0.1, "outer_atoms_move_out_from_slab_middle_A": [{"Mn": 0.15, "Er": -0.11, "Al": -0.03}, {"Al": -0.09}], "moment_within_spheres_of_topmost_atoms_μB": [{"Mn": 3.96}, {"Mn": 3.15}], "their_moment_within_spheres_in_the_crystal_μB": [{"Mn": 2.71}, {"Mn": 2.71}]}, "ground_state": {"method": "r²SCAN", "program": "our DFT code", "energy_above_hull_meV_per_atom": 0, "magnetic_order_without_4f_moments": "antiferromagnetic"}, "notes_on_the_results": {"notes": ["Another cut of this face gives 1.65 J/m², as the mean of its two sides.", "The remaining notes are on the crystal's structure and ground state.", "Against the structure on which the magnetic orders were first compared, the lowest one's relaxation strains the crystal by up to 2.4% and shifts atoms by up to 0.04 Å."]}, "run_times": {"this_property": ["The learned potential PET-OMat, first guess at the structure, which DFT may not use (26 atoms): 12 s on 4 vCPUs (AMD EPYC).", "The learned potential PET-OMat, screening and relaxations of candidate slabs, 4 runs: from 36 s (at most 96 atoms, 1 face) to 3.5 min (at most 191 atoms, 6 faces) on 16 vCPUs (AMD EPYC), summing to 7.0 min.", "Our DFT code, r²SCAN relaxation in a fixed cell, 5 runs (spin-polarised, cell with vacuum): from 1.9 min (52 atoms, 24 k-points, 5 steps) to 6.9 min (78 atoms, 20 k-points, 5 steps) on 16 vCPUs (AMD EPYC), summing to 20 min.", "Our DFT code, r²SCAN single point, 8 runs (spin-polarised): from 62 s (26 atoms, 616 k-points) to 11 min (78 atoms, 42 k-points, cell with vacuum) on 16 vCPUs (AMD EPYC), summing to 28 min.", "Together these used 15 vCPU-hours.", "These runs were for 5 cuts of its faces together."]}}